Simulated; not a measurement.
{"formula": "Fe4Zn5", "space_group": "I4/mmm", "property": "phonon-limited electrical resistivity", "method": {"name": "Harmonic phonons and their coupling to each spin's electrons by linear response in PBEsol, without spin–orbit coupling, and then the Boltzmann equation with the spins held in the ground state's order, whose result our own script scales to the converged plasma energies", "program": "dft", "known_error": "It leaves out magnons and disorder of the spins, and in our tests it gave 0.24 to 0.79 times the measured resistivities of seven magnets that are ordered at 300 K, and Fe's current a polarisation of 21%, against 77% measured in a film (arXiv:2412.20531)."}, "notes": ["The mesh of phonons stands for a supercell 15 Å wide.", "The resistivity that is given without an axis is the inverse of the conductivity's mean over directions, any mean free path is a mean too, and each plasma energy a root mean square.", "Magnons and disorder of the spins are left out. They add to the resistivity and mix the two spins' currents, the more so the nearer the ordering temperature is, which isn't calculated here.", "A magnet's phonons are interpolated plainly, with no correction from the mesh for the Fermi surface, which can put λ a fifth or more off.", "These numbers are for spins that are held in order, which can itself make directions differ. If the real crystal orders only below 300 K, or not at all, then at 300 K its current isn't polarised, and any disordered moments may scatter more than the phonons do.", "It's in PBEsol since we don't run r²SCAN's linear response on magnets.", "The remaining notes are on the crystal's structure and ground state.", "r²SCAN puts the magnetic metals Cr, Fe and Co too low in energy beside many of their compounds, so one that has been made can seem unstable, most of all where that element is among its competing phases.", "r²SCAN can give a metal moments that are too large, or that the real one lacks, and can choose the wrong order."], "caution": "Some of these results are doubtful; see the notes after them.", "structure": {"cell": {"a": 8.429, "c": 3.249}, "sites": [["Fe", "8i", 0.3411, 0, 0], ["Zn", "2a", 0, 0, 0], ["Zn", "8h", 0.3314, 0.3314, 0]], "relaxed_in": "r²SCAN", "starting_structure": "a calculated one from the Open Quantum Materials Database"}, "values": {"resistivity_300K_microohm_cm": 11, "resistivity_by_axis_300K_microohm_cm": {"a": 11, "c": 9.7}, "current_weighted_mean_free_path_300K_nm": 15, "currents_spin_polarisation_towards_the_majority_percent": 75, "largest_size_of_that_polarisation_along_any_direction_percent": 83, "carriers_by_spin": {"majority": {"plasma_energy_eV": 4.6, "states_at_fermi_level_per_eV_per_atom": 0.21, "electron_phonon_coupling_lambda": 0.21, "transport_electron_phonon_coupling": 0.22}, "minority": {"plasma_energy_eV": 2.0, "states_at_fermi_level_per_eV_per_atom": 0.23, "electron_phonon_coupling_lambda": 0.3, "transport_electron_phonon_coupling": 0.29}}}, "ground_state": {"method": "r²SCAN", "program": "dft", "energy_above_hull_meV_per_atom": 13, "magnetic_order": "ferromagnetic"}, "notes_on_the_results": {"notes": ["The values aren't for the structure given, but for the one to which it relaxes again in PBEsol, where its volume is 4.5% smaller and its cell's proportions change by 2%. The moments within its atoms' spheres are 19% below the ground state's, and its net moment is 8.93 μB per formula unit, against the ground state's 10.57.", "The current is shared between the spins by Ziman's formula, as if only phonons scattered, and no collision flipped a spin. Its polarisation is then +75% in the mean over directions, and runs from +61% to +83% with the direction.", "Any mean free path isn't scaled to the converged plasma energies, and its convergence wasn't checked. With an eighth of the points on the mesh for the Fermi surface, the resistivity differs by up to 5%. For any spin that carries much of the current, the full mesh's density of states is within 3% of the converged one. The phonons' own mesh wasn't refined."]}, "run_times": {"this_property": ["PBEsol single point, 2 runs (9 atoms, spin-polarised): 9 s (81 k-points) and 31 s (1,029 k-points) on 4 vCPUs (Intel Xeon).", "PBEsol relaxation (9 atoms, 375 k-points, spin-polarised, 7 steps): 14 s on 16 vCPUs (Intel Xeon).", "PBEsol DFPT electron–phonon coupling with its ground state and Boltzmann resistivity (9 atoms, 192 k-points, 24-point q-mesh, 5,184-point fine k- and q-mesh, spin-polarised): 89 min on 60 vCPUs (Intel Xeon).", "Together these used 89 vCPU-hours."]}}